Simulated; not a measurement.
{"formula": "PuRuGaH2", "space_group": "Cmcm", "property": "relaxed structure and formation energy", "method": {"name": "r²SCAN", "program": "dft", "known_error": "On compounds of Pa to Cm in our tests, with or without rVV10, it missed over 50 measured formation enthalpies by 0.07 to 0.08 eV per atom and 147 volumes by 2.2% on average."}, "notes": ["A learned potential took the relaxation's first steps, and DFT finished it. No distortion of lower symmetry was looked for, except any that an order of spins or orbitals brings, so the crystal may be unstable against one.", "The values with spin–orbit coupling rest on a further run, with no atom moved and the spins started along c. All the others leave it out. With Pa to Cm we haven't tested the coupling's effect on the formation energy against measurement, and it can differ much between functionals and between programs.", "The hull is built from a list of measured and predicted phases of these elements, in the same method. Most of those were relaxed by a learned potential and then loosely by DFT, which in a few left the potential's cell as it was.", "In our tests the cohesive energies of 22 transition metals missed by 0.4 eV per atom on average, and a compound carries its elements' errors in proportion.", "In our tests the cohesive energies of Th to Cm missed by up to 1 eV per atom.", "The density takes Pu's mass number as 244.", "The states at the Fermi level are averaged over about 0.1 eV.", "The formation energy leaves out zero-point energy, which matters with so much hydrogen.", "Our list of phases has no other structure of this formula, so none was compared.", "A partly filled 5f shell has several states in r²SCAN, and a calculation can end in one that is up to 0.1 eV per atom above the lowest, with another gap and another ranking of the magnetic orders. In our tests, r²SCAN's volumes for metals with moments on plutonium ran from 6% too small to 10% too large.", "The moments on plutonium are the spins alone, without the orbital moment, which opposes the spin and is usually as large or larger. The real moments on plutonium, and their order, may be quite different, and in many such metals they vanish. With five 5f electrons plutonium's real moment is about 1 μB at most, and with six it is zero, so a larger spin here doesn't mean a larger real moment.", "Plutonium has no stable isotope, so this crystal is radioactive.", "DFT can miss strong correlation in the 5f bands of plutonium, so the real states at the Fermi level may be quite different.", "r²SCAN can give a metal moments that are too large, or that the real one lacks, and can choose the wrong order."], "values": {"formation_energy_eV_per_atom": -0.516, "energy_above_hull_meV_per_atom": 0, "cohesive_energy_eV_per_atom": 3.93, "band_gap_eV": 0.0, "states_at_fermi_level_per_eV_per_atom": 0.51, "unenhanced_sommerfeld_coefficient_mJ_per_K2_per_mol_of_atoms": 1.2, "density_g_per_cm3": 11.11, "volume_Å3_per_atom": 12.46, "magnetic_order": "antiferromagnetic", "kind_of_order_is_decided_in_this_method": true, "net_moment_μB_per_formula_unit": 0.0, "formation_energy_with_spin_orbit_eV_per_atom": -0.519, "band_gap_with_spin_orbit_eV": 0.0, "states_at_fermi_level_with_spin_orbit_per_eV_per_atom": 0.48, "dimensions_of_bonding": 3, "is_polar": false, "nearest_neighbours_Å": {"Ru–H": 1.74, "Pu–H": 2.32, "Ru–Ga": 2.59}, "neighbours": {"Pu": "6 H (4 at 2.32 and 2 at 2.35 Å), 3 Ga (1 at 2.95 and 2 at 3.08 Å) and 4 Ru at 3.23 Å", "Ru": "2 H at 1.74 Å (180° apart), 4 Ga at 2.59 Å, 2 Ru at 3.00 Å and 4 Pu at 3.23 Å", "Ga": "4 Ru at 2.59 Å and 3 Pu (1 at 2.95 and 2 at 3.08 Å)", "H": "1 Ru at 1.74 Å and 3 Pu (2 at 2.32 and 1 at 2.35 Å)"}, "shortest_distances_of_other_pairs_Å": {"Ga–Ga": 3.45, "Pu–Pu": 3.75}, "lowest_mixture_of_other_formulas": [{"formula": "PuH2", "space_group": "Fm-3m", "share_of_atoms": 0.6, "formation_energy_eV_per_atom": -0.638, "structure_is_from": "the Materials Project"}, {"formula": "RuGa2", "space_group": "Fddd", "share_of_atoms": 0.3, "formation_energy_eV_per_atom": -0.439, "structure_is_from": "the Materials Project"}, {"formula": "Ru", "share_of_atoms": 0.1}], "energy_above_that_mixture_meV_per_atom": -1}, "structure": {"cell": {"a": 3.878, "b": 10.697, "c": 6.007}, "sites": [["Pu", "4c", 0, 0.3032, 0.25], ["Ru", "4a", 0, 0, 0], ["Ga", "4c", 0, 0.579, 0.25], ["H", "8f", 0, 0.1608, 0.5472]], "relaxed_in": "r²SCAN", "before_relaxation": {"source": "a calculated one from the Alexandria database", "space_group": "Cmcm", "cell": {"a": 3.93, "b": 10.593, "c": 5.939}, "sites": [["Pu", "4c", 0, 0.3, 0.25], ["Ru", "4a", 0, 0, 0], ["Ga", "4c", 0, 0.5815, 0.25], ["H", "8f", 0, 0.1637, 0.5543]]}}, "notes_on_the_results": {"notes": ["Through its 6 H, Pu shares edges with 6 Pu. That count leaves out Ru and Ga.", "The formation energy is relative to distorted δ-Pu (not its usual form, antiferromagnetic in r²SCAN, unlike the real metal), hcp Ru, α-Ga and H₂ molecules.", "Against the structure on which the magnetic orders were first compared, the lowest one's relaxation shifts atoms by up to 0.08 Å."]}, "run_times": {"relaxation_and_ground_state": ["The learned potential PET-OMat, first guess at the structure, which DFT may not use (10 atoms): 12 s on 4 vCPUs (AMD EPYC).", "r²SCAN single point, 6 runs (10 atoms, spin-polarised): from 29 s (80 k-points) to 2.5 min (240 k-points, light settings) on 4 vCPUs (Intel Xeon), summing to 7.2 min.", "r²SCAN single point, 9 runs (spin-polarised): from 25 s (10 atoms, 750 k-points) to 93 s (20 atoms, 144 k-points, light settings) on 16 vCPUs (Intel Xeon), summing to 7.4 min.", "r²SCAN relaxation, 2 runs (spin-polarised): 1.8 min (20 atoms, 168 k-points, 7 steps) and 3.2 min (10 atoms, 320 k-points, 9 steps) on 16 vCPUs (Intel Xeon).", "r²SCAN single point with band energies (20 atoms, 352 k-points, bands at 179 k-points, spin-polarised): 90 s on 16 vCPUs (Intel Xeon).", "r²SCAN single point with density of states (20 atoms, 96 k-points, 768-point k-mesh for the density of states, spin-polarised): 28 s on 16 vCPUs (Intel Xeon).", "r²SCAN+SOC single point with density of states (20 atoms, 96 k-points, 768-point k-mesh for the density of states): 9.9 min on 16 vCPUs (Intel Xeon).", "Together these used 7.0 vCPU-hours."]}}